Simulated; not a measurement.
{"reaction": "WBr6 + H2O → WBr5(OH) + HBr", "what": "Exchange of Br in tungsten hexabromide with H2O, in the gas", "ligands": {"OH": "hydroxo"}, "about": "Each species is calculated as one uncharged molecule in vacuum, in its lowest form found, whatever its form in a real solid, liquid or vapour. Molecules are chosen to fill series, and some have never been made.", "series": ["Exchange of X in WX6 with H2O, in the gas", "Exchange of Br in WBr6 with a co-reactant, in the gas"], "method": {"program": "The DFT code, in Gaussian basis sets, with all electrons and scalar relativity (X2C).", "structures": "Shapes, conformers and spins were searched with the learned potential OrbMol-v2. The lowest few of each spin were then relaxed in PBE0-D3(BJ), which also gave the harmonic vibrations. That used x2c-TZVPPall on C and H, and the energies' basis on other atoms.", "energies": "Single points on those structures, each with a search for lower electronic states, in x2c-TZVPPall (quadruple zeta from K on) with added diffuse functions, and with no counterpoise correction. Open shells are unrestricted, and so is a singlet where that lowers it. Each species has the spin that is lowest in ωB97M-V, which is the main method. ωB97M(2) is a double hybrid.", "CCSD(T)": "On restricted Hartree–Fock orbitals, in x2c-TZVPPall, plus MP2's change on going to x2c-QZVPPall with added diffuse functions. Hf to Hg instead have cc-pwCVTZ-PP and cc-pwCVQZ-PP, with core potentials. The valence is correlated, with any shells just under it, and the rest is frozen. It isn't extrapolated to a complete basis.", "thermal_terms": "An ideal gas at 1 bar, of rigid rotors with PBE0-D3(BJ)'s unscaled harmonic vibrations. The entropy of modes under about 100 cm⁻¹ is damped by Grimme's formula. Only one conformer counts, so entropies and free energies of floppy molecules are rough. All the methods share these terms, and the spin–orbit shift.", "charges_and_bond_orders": "Intrinsic charges and spin populations come from the DFT code's own form of intrinsic atomic orbitals, and bond orders are Wiberg–Mayer indices in similar orbitals.", "spin_orbit_coupling": "Its shift is that of self-consistent two-component PBE0, in a triple-zeta basis with spin–orbit core potentials on heavy atoms. A light degenerate radical has its first-order lowering instead, and a free F, Cl or Br atom has its hydride's shift plus that lowering (an atom's from the DFT code's built-in PBE atom)."}, "check_against_measurements": "This reaction counts as unchecked, as the check had too few cases like it. On 30 measured exchange enthalpies (nearly all the mean, per ligand, of replacing all of a centre's halides, methyls or hydrides with HF or water), ωB97M-V is off by a mean of 5 kJ/mol (11%), and passes the marks that were set beforehand.", "check_of_the_search": "Of 139 random reactions that were searched again, with 2.5 times the effort and other random starts, 0 of 263 species and 2 of 32 saddles came out over 4 kJ/mol lower. The largest fall in a barrier was 41 kJ/mol (13%). The reaction enthalpies moved by a mean of 0.1 kJ/mol (0.04%). That leaves out 1 whose repeat hadn't ended.", "products_less_reactants": {"enthalpy_at_298_K_kJ_per_mol": {"ωB97M-V": -19.2, "PBE0-D3(BJ)": 1.6, "r²SCAN-D4": -6.8, "ωB97M(2)": -4.3, "CCSD(T)": -8.0}, "agreement": "The 5 values leave its sign open, as at least one is within 4 kJ/mol of zero. They span 21 kJ/mol, or 108% of ωB97M-V's.", "its_parts_kJ_per_mol": {"ωB97M-V electronic energy": -10.6, "spin–orbit shift": 0.9, "PBE0-D3(BJ) zero-point energy": -7.6, "heating to 298 K": -2.0}, "PBE0-D3(BJ)_entropy_at_298_K_J_per_mol_K": 24, "ωB97M-V_Gibbs_energy_at_1_bar_kJ_per_mol": {"298 K": -26, "500 K": -32, "700 K": -38}, "D3(BJ)_dispersion's_part_of_PBE0's_value_kJ_per_mol": 6.2}, "barrier": {"path": "One step, in the reactant's spin, in which one molecule of the co-reactant binds to the centre, and passes a hydrogen to the leaving ligand's donor atom. No other mechanism was searched, and one may be faster. Any complex of the two reactants isn't calculated here. Where a Lewis acid meets a base such as NH3 or H2O, the barrier from their complex can be higher by 100 kJ/mol or more.", "search": "It's the lowest found in 16 tries with the learned potential OrbMol-v2, refined in PBE0-D3(BJ). It was followed downhill to both sides in PBE0-D3(BJ) too.", "check_against_measurements": "This kind of step is unchecked, as the check had no such case. A check on 9 measured activation energies (of β-hydride elimination from alkyls of B, Al and Ga, and of the decay of SiH4, Si2H6 and GeH4) missed its marks, as only 5 gave a saddle in PBE0. With ωB97M-V added for such saddles, 9 of the same cases give one, and ωB97M-V is off by a mean of 10 kJ/mol (6.3%), and most on Si2H6, whose saddle lies under its products. Its changes between like molecules are 83% off, and too few are clear for a verdict.", "from_the_separate_reactants_to_the_saddle_without_tunnelling": {"enthalpy_at_298_K_kJ_per_mol": {"ωB97M-V": 71.4, "PBE0-D3(BJ)": 75.1, "r²SCAN-D4": 68.2, "ωB97M(2)": 79.0, "CCSD(T)": 80.0}, "agreement": "The 5 values agree on its sign. They span 12 kJ/mol, or 17% of ωB97M-V's.", "its_parts_kJ_per_mol": {"ωB97M-V electronic energy": 79.6, "spin–orbit shift": -1.2, "PBE0-D3(BJ) zero-point energy": -0.5, "heating to 298 K": -6.5}, "PBE0-D3(BJ)_entropy_at_298_K_J_per_mol_K": -134, "ωB97M-V_Gibbs_energy_at_1_bar_kJ_per_mol": {"298 K": 111, "500 K": 139, "700 K": 167}, "D3(BJ)_dispersion's_part_of_PBE0's_value_kJ_per_mol": -9.4}, "saddle_in_PBE0-D3(BJ)": {"imaginary_wavenumber_cm⁻¹": 209, "breaking": [{"bond": "O–H", "length_Å": 1.112, "order": 0.48}, {"bond": "W–Br", "length_Å": 3.619, "order": 0.2}], "forming": [{"bond": "Br–H", "length_Å": 1.761, "order": 0.41}, {"bond": "W–O", "length_Å": 2.101, "order": 0.5}], "moving_hydrogen's_intrinsic_charge_e": 0.3, "centre's_intrinsic_charge_e": 1.2, "atoms_Å": "W 0.000 0.000 0.000; Br -1.291 -1.647 -1.272; Br 2.182 -0.530 -0.802; Br 1.781 3.114 0.477; Br -1.649 1.366 1.126; Br -0.269 -1.822 1.680; Br -0.421 1.341 -1.974; O 1.187 0.589 1.630; H 1.528 1.614 1.365; H 0.715 0.601 2.469"}}, "rates": {"method": "Transition-state theory for this one path, with no tunnelling or recrossing, for a free precursor molecule in 100 Pa of the co-reactant. It's capped where the step or its reverse would outrun the collisions of hard spheres 5 Å across. Where the two bind by over about 90 kJ/mol, most of the precursor can be held as their complex, and reacts more slowly than this. It's the forward rate alone, in the high-pressure limit, so a small molecule at a reactor's pressure can be far slower, and a surface far faster. The rates aren't checked against measurements, and an error of 10 kJ/mol changes one 8-fold at 300 °C. The methods share their entropies, whose error can be tenfold too, and isn't in the spread.", "200 °C": {"log10_of_the_rate_per_s": {"ωB97M-V": -5.0, "PBE0-D3(BJ)": -5.4, "r²SCAN-D4": -4.6, "ωB97M(2)": -5.8, "CCSD(T)": -5.9}, "spread_across_methods_in_powers_of_ten": 1.3, "in_ωB97M-V": {"set_by": "the saddle", "ΔH_kJ_per_mol": 71, "log10_of_the_prefactor_of_exp(−ΔH/RT)_per_s": 2.9}}, "300 °C": {"log10_of_the_rate_per_s": {"ωB97M-V": -3.5, "PBE0-D3(BJ)": -3.9, "r²SCAN-D4": -3.2, "ωB97M(2)": -4.2, "CCSD(T)": -4.3}, "spread_across_methods_in_powers_of_ten": 1.1, "in_ωB97M-V": {"set_by": "the saddle", "ΔH_kJ_per_mol": 71, "log10_of_the_prefactor_of_exp(−ΔH/RT)_per_s": 3.0}}, "400 °C": {"log10_of_the_rate_per_s": {"ωB97M-V": -2.5, "PBE0-D3(BJ)": -2.8, "r²SCAN-D4": -2.3, "ωB97M(2)": -3.1, "CCSD(T)": -3.2}, "spread_across_methods_in_powers_of_ten": 0.9, "in_ωB97M-V": {"set_by": "the saddle", "ΔH_kJ_per_mol": 72, "log10_of_the_prefactor_of_exp(−ΔH/RT)_per_s": 3.1}}}, "species": [{"species": "WBr6", "name": "tungsten hexabromide", "formula": "Br6W", "spin": "singlet", "starts_relaxed": {"by the learned potential": 16, "by DFT, until clearly higher": 3}, "in_PBE0-D3(BJ)": {"bonds_to_the_centre": [{"ligand": "Br", "count": 6, "distances_Å": {"W–Br": 2.445}, "bond_order": 0.96, "relaxed_force_constant_N_per_m": 169, "ligand's_intrinsic_charge_e": -0.18}], "angles_degrees": {"Br–W–Br": [90, 180]}, "centre's_charge_e": {"intrinsic": 1.11, "Bader": 2.21}, "dipole_moment_D": 0.0, "highest_filled_level_eV": -8.17, "orbital_gap_eV": 3.1, "zero_point_energy_kJ_per_mol": 13.4, "entropy_at_298_K_J_per_mol_K": 474, "strongest_harmonic_infrared_bands_[cm⁻¹,km/mol]": [[114, 36], [249, 329]], "atoms_Å": "W 0.000 0.000 0.000; Br -1.670 -1.709 -0.521; Br 1.632 -1.170 -1.395; Br 1.670 1.708 0.521; Br -1.632 1.170 1.396; Br 0.726 -1.301 1.939; Br -0.726 1.301 -1.940"}}, {"species": "H2O", "name": "water", "formula": "H2O", "smiles": "O", "spin": "singlet"}, {"species": "WBr5(OH)", "name": "pentabromo(hydroxo)tungsten", "formula": "HBr5OW", "spin": "singlet", "starts_relaxed": {"by the learned potential": 24, "by DFT, until clearly higher": 4}, "in_PBE0-D3(BJ)": {"bonds_to_the_centre": [{"ligand": "Br", "count": 2, "distances_Å": {"W–Br": 2.455}, "bond_order": 0.92, "relaxed_force_constant_N_per_m": 158, "ligand's_intrinsic_charge_e": -0.22}, {"ligand": "Br", "count": 2, "distances_Å": {"W–Br": 2.44}, "bond_order": 1.01, "relaxed_force_constant_N_per_m": 177, "ligand's_intrinsic_charge_e": -0.2}, {"ligand": "Br", "count": 1, "distances_Å": {"W–Br": 2.515}, "bond_order": 0.8, "relaxed_force_constant_N_per_m": 118, "ligand's_intrinsic_charge_e": -0.3}, {"ligand": "OH", "count": 1, "distances_Å": {"W–O": 1.844}, "bond_order": 1.08, "relaxed_force_constant_N_per_m": 386, "ligand's_intrinsic_charge_e": -0.19}], "angles_degrees": {"Br–W–Br": [85, 88, 92, 99, 175, 176], "Br–W–O": [82, 92, 94, 167]}, "centre's_charge_e": {"intrinsic": 1.31, "Bader": 2.42}, "dipole_moment_D": 1.44, "highest_filled_level_eV": -8.02, "orbital_gap_eV": 3.02, "zero_point_energy_kJ_per_mol": 46.6, "entropy_at_298_K_J_per_mol_K": 488, "strongest_harmonic_infrared_bands_[cm⁻¹,km/mol]": [[245, 124], [257, 66], [414, 77], [614, 334], [3830, 192]], "atoms_Å": "W 0.000 0.000 0.000; Br 0.277 2.317 -0.763; Br 1.039 -0.731 -2.084; Br 2.010 0.278 1.338; Br -2.176 -0.234 -1.240; Br -0.058 -2.351 0.706; O -1.141 0.508 1.356; H -2.102 0.564 1.323"}}, {"species": "HBr", "name": "hydrogen bromide", "formula": "HBr", "smiles": "Br", "spin": "singlet"}], "run_times": ["search over shapes, conformers and spins, with the learned potential OrbMol-v2, 4 runs (2 to 8 atoms): 10 to 52 s each on 4 vCPUs (AMD EPYC).", "PBE0-D3(BJ) relaxations and vibrations, in the DFT code, 2 runs (7 to 8 atoms): 1,595 to 2,113 s each on 8 vCPUs (AMD EPYC).", "single points in four functionals, with PBE0's charges and bond orders, in the DFT code, 3 runs (7 to 10 atoms): 390 to 917 s each on 8 vCPUs (AMD EPYC).", "PBE0-D3(BJ) relaxations and vibrations, in the DFT code, 2 runs (2 to 3 atoms): 6 to 7 s each on 4 vCPUs (AMD EPYC).", "single points in four functionals, with PBE0's charges and bond orders, in the DFT code, 2 runs (2 to 3 atoms): 10 to 13 s each on 4 vCPUs (AMD EPYC).", "PBE0 single points without and with spin–orbit coupling, in the DFT code, 3 runs (7 to 10 atoms): 35 to 111 s each on 8 vCPUs (AMD EPYC).", "CCSD(T) in a triple-zeta basis, and MP2 in a quadruple-zeta one, in the DFT code, 2 runs (7 to 8 atoms): 25 to 29 s each on one H200.", "PBE0 single points without and with spin–orbit coupling, in the DFT code, 2 runs (2 to 3 atoms): 3 s each on 4 vCPUs (AMD EPYC).", "CCSD(T) in a triple-zeta basis, and MP2 in a quadruple-zeta one, in the DFT code, 2 runs (2 to 3 atoms): 3 s each on 4 vCPUs (AMD EPYC).", "search for the saddle point, with the learned potential OrbMol-v2 (10 atoms): 145 s on 4 vCPUs (AMD EPYC).", "PBE0-D3(BJ) saddle search and vibrations, in the DFT code (10 atoms): 2,160 s on 8 vCPUs (AMD EPYC).", "CCSD(T) in a triple-zeta basis, and MP2 in a quadruple-zeta one, in the DFT code (10 atoms): 43 s on one H100."]}